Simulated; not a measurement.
{"material": "amorphous AlLuO₃ on 4H-SiC", "family": "amorphous insulators on GaN and silicon carbide", "design": {"channel": "4H-SiC", "host": "Lu", "guest": "Al", "share": 0.5, "nitrogen": 0}, "what": "one periodic stack of amorphous AlLuO₃ and 4H-SiC(0001), with two interfaces", "formula": "Al21Lu21C120H24O75Si120", "method": "Quenched from the melt with the learned potential PET-MAD, and partly relaxed in r²SCAN with the channel's inner planes held. The barriers use this stack's line-up, HSE06 edges for the channel, and dielectric-dependent PBE0 edges for the vibrating glass. The channel is two mirrored halves, whose backs are capped with hydrogen and face each other across a gap.", "check_against_measurements": {"summary": "Barriers for holes were compared with 18 photoemission values from three groups, mostly of simple oxides on GaN. A change of insulator within one group's values was 0.63 eV off, against 1.03 eV for predicting no change, but among the metal oxides alone it was hardly better than predicting no change. Barriers for electrons failed the same check (1.6 eV off, no better than no change), and oxynitrides, the interface's own dipole and the other properties are unchecked.", "properties": {"barrier for holes": {"bar": "missed, with an error in a change of 0.63 eV, where 0.5 was allowed and predicting no change gives 1.03", "least_change_taken_as_resolved": "0.65 eV"}}, "failed": {"barrier for electrons": "an error in a change of 1.63 eV, against a bar of 0.50 and 1.60 for predicting no change"}}, "known_limit": "Against 12 measured cases on GaN and SiC, ten of this method's conduction edges were within about 0.8 eV, as often high as low. MgO's was about 3 eV too low, and that of an oxide of Al and Ti 1.5 eV too high. So a change in the barrier for electrons between insulators was no better than predicting none.", "caveats": ["By our own rule, a cell is partly crystallised if its cations' strongest Bragg peak is over half a perfect crystal's. Glassy ones have 0.15 to 0.4 of it, and some lie between.", "The hybrid's gaps of these glasses can miss those of real films by about 2 eV either way. Silica's is 9.9 eV against a measured 8.9 (Afanas'ev and Stesmans, 2000), and MgO's barriers on GaN are 2.3 eV for holes and 0.1 for electrons, against a measured 1.2 and 2.8 (Supardan and colleagues, 2019)."], "against_photoemission": "This very pair wasn't compared. In the check's Al₂O₃ on 4H-SiC, the insulator's conduction edge over the channel's valence edge is 0.82 eV below one group's measured value, and the barrier for holes is 0.71 eV above one group's measured value. In the check's Al₂Hf₂O₇ on 4H-SiC, the insulator's conduction edge over the channel's valence edge is 0.24 eV below one group's measured value, and the barrier for holes is 1.01 eV above one group's measured value. This design may miss by another amount.", "quench_ps": 14.1, "partly_crystallised": false, "strongest_bragg_peak_of_the_cations": 0.223, "barriers_ev": {"electrons": 1.237, "holes": 2.023}, "r2scan_gap_at_one_k_point_ev": 1.966, "largest_force_left_ev_angstrom": 0.04, "structure_from_learned_potential": {"lattice_angstrom": [[9.228, 5.328, 0.0], [-9.228, 5.328, 0.0], [0.0, 0.0, 45.304]], "sites_fractional": [["Si", 0.0002, 0.509, 0.6031], ["Si", 0.1696, 0.835, 0.6046], ["Si", 0.9909, 0.9989, 0.6055], ["Si", 0.1652, 0.3322, 0.6058], ["Si", 0.3293, 0.6651, 0.6061], ["Si", 0.3246, 0.1622, 0.6057], ["Si", 0.4954, 0.4937, 0.608], ["Si", 0.6635, 0.8336, 0.606], ["Si", 0.4979, 0.0009, 0.6052], ["Si", 0.6609, 0.3336, 0.6062], ["Si", 0.8316, 0.666, 0.5971], ["Si", 0.8331, 0.1723, 0.6052], ["C", 0.1683, 0.6699, 0.5898], ["C", 0.3325, 0.0014, 0.5908], ["C", 0.1606, 0.1641, 0.591], ["C", 0.3339, 0.5001, 0.5924], ["C", 0.4965, 0.8323, 0.5918], ["C", 0.4944, 0.3305, 0.5921], ["C", 0.6625, 0.6641, 0.5925], ["C", 0.828, 0.0013, 0.591], ["C", 0.6646, 0.1693, 0.5916], ["C", 0.8278, 0.4975, 0.5899], ["C", 0.9996, 0.8341, 0.5916], ["C", 0.0006, 0.3384, 0.5917], ["Si", 0.168, 0.6674, 0.5489], ["Si", 0.3337, 0.0004, 0.5493], ["Si", 0.1656, 0.1665, 0.5496], ["Si", 0.3335, 0.4998, 0.5501], ["Si", 0.4992, 0.8334, 0.5498], ["Si", 0.4984, 0.3324, 0.55], ["Si", 0.6649, 0.6658, 0.5491], ["Si", 0.8323, 0.0009, 0.5496], ["Si", 0.666, 0.1669, 0.5497], ["Si", 0.832, 0.4987, 0.5482], ["Si", 0.0007, 0.8342, 0.5488], ["Si", 0.0005, 0.334, 0.5496], ["C", 0.1667, 0.5, 0.5355], ["C", 0.3333, 0.8333, 0.5355], ["C", 0.1667, 1.0, 0.5355], ["C", 0.3333, 0.3333, 0.5355], ["C", 0.5, 0.6667, 0.5355], ["C", 0.5, 0.1667, 0.5355], ["C", 0.6667, 0.5, 0.5355], ["C", 0.8333, 0.8333, 0.5355], ["C", 0.6667, 1.0, 0.5355], ["C", 0.8333, 0.3333, 0.5355], ["C", 0.0, 0.6667, 0.5355], ["C", 0.0, 0.1667, 0.5355], ["Si", 0.1667, 0.5, 0.4937], ["Si", 0.3333, 0.8333, 0.4937], ["Si", 0.1667, 1.0, 0.4937], ["Si", 0.3333, 0.3333, 0.4937], ["Si", 0.5, 0.6667, 0.4937], ["Si", 0.5, 0.1667, 0.4937], ["Si", 0.6667, 0.5, 0.4937], ["Si", 0.8333, 0.8333, 0.4937], ["Si", 0.6667, 1.0, 0.4937], ["Si", 0.8333, 0.3333, 0.4937], ["Si", 0.0, 0.6667, 0.4937], ["Si", 0.0, 0.1667, 0.4937], ["C", 0.1667, 0.6667, 0.4798], ["C", 0.3333, 0.0, 0.4798], ["C", 0.1667, 0.1667, 0.4798], ["C", 0.3333, 0.5, 0.4798], ["C", 0.5, 0.8333, 0.4798], ["C", 0.5, 0.3333, 0.4798], ["C", 0.6667, 0.6667, 0.4798], ["C", 0.8333, 0.0, 0.4798], ["C", 0.6667, 0.1667, 0.4798], ["C", 0.8333, 0.5, 0.4798], ["C", 0.0, 0.8333, 0.4798], ["C", 0.0, 0.3333, 0.4798], ["Si", 0.1667, 0.6667, 0.4382], ["Si", 0.3333, 0.0, 0.4382], ["Si", 0.1667, 0.1667, 0.4382], ["Si", 0.3333, 0.5, 0.4382], ["Si", 0.5, 0.8333, 0.4382], ["Si", 0.5, 0.3333, 0.4382], ["Si", 0.6667, 0.6667, 0.4382], ["Si", 0.8333, 0.0, 0.4382], ["Si", 0.6667, 0.1667, 0.4382], ["Si", 0.8333, 0.5, 0.4382], ["Si", 0.0, 0.8333, 0.4382], ["Si", 0.0, 0.3333, 0.4382], ["C", 1.0, 0.5, 0.4244], ["C", 0.1667, 0.8333, 0.4244], ["C", 0.0, 0.0, 0.4244], ["C", 0.1667, 0.3333, 0.4244], ["C", 0.3333, 0.6667, 0.4244], ["C", 0.3333, 0.1667, 0.4244], ["C", 0.5, 0.5, 0.4244], ["C", 0.6667, 0.8333, 0.4244], ["C", 0.5, 1.0, 0.4244], ["C", 0.6667, 0.3333, 0.4244], ["C", 0.8333, 0.6667, 0.4244], ["C", 0.8333, 0.1667, 0.4244], ["Si", 1.0, 0.5, 0.3826], ["Si", 0.1667, 0.8333, 0.3826], ["Si", 0.0, 0.0, 0.3826], ["Si", 0.1667, 0.3333, 0.3826], ["Si", 0.3333, 0.6667, 0.3826], ["Si", 0.3333, 0.1667, 0.3826], ["Si", 0.5, 0.5, 0.3826], ["Si", 0.6667, 0.8333, 0.3826], ["Si", 0.5, 1.0, 0.3826], ["Si", 0.6667, 0.3333, 0.3826], ["Si", 0.8333, 0.6667, 0.3826], ["Si", 0.8333, 0.1667, 0.3826], ["C", 0.1667, 0.6667, 0.3687], ["C", 0.3333, 0.0, 0.3687], ["C", 0.1667, 0.1667, 0.3687], ["C", 0.3333, 0.5, 0.3687], ["C", 0.5, 0.8333, 0.3687], ["C", 0.5, 0.3333, 0.3687], ["C", 0.6667, 0.6667, 0.3687], ["C", 0.8333, 0.0, 0.3687], ["C", 0.6667, 0.1667, 0.3687], ["C", 0.8333, 0.5, 0.3687], ["C", 0.0, 0.8333, 0.3687], ["C", 0.0, 0.3333, 0.3687], ["H", 0.1667, 0.6667, 0.3451], ["H", 0.3333, 0.0, 0.3451], ["H", 0.1667, 0.1667, 0.3451], ["H", 0.3333, 0.5, 0.3451], ["H", 0.5, 0.8333, 0.3451], ["H", 0.5, 0.3333, 0.3451], ["H", 0.6667, 0.6667, 0.3451], ["H", 0.8333, 0.0, 0.3451], ["H", 0.6667, 0.1667, 0.3451], ["H", 0.8333, 0.5, 0.3451], ["H", 0.0, 0.8333, 0.3451], ["H", 0.0, 0.3333, 0.3451], ["Si", 0.0019, 0.5081, 0.9999], ["Si", 0.1684, 0.8397, 0.0008], ["Si", 0.0072, 0.008, 0.0001], ["Si", 0.1716, 0.3448, 0.999], ["Si", 0.3355, 0.6787, 0.9987], ["Si", 0.3371, 0.1726, 0.0004], ["Si", 0.5022, 0.5089, 0.9992], ["Si", 0.6704, 0.843, 0.9991], ["Si", 0.5018, 0.0053, 0.0015], ["Si", 0.6688, 0.3386, 0.0006], ["Si", 0.8357, 0.6735, 0.0001], ["Si", 0.8363, 0.1733, 0.0009], ["C", 0.168, 0.6727, 0.0138], ["C", 0.3349, 0.0043, 0.0145], ["C", 0.1717, 0.1764, 0.0135], ["C", 0.3357, 0.5105, 0.0129], ["C", 0.5018, 0.8389, 0.0139], ["C", 0.5025, 0.3398, 0.0136], ["C", 0.6699, 0.6748, 0.0133], ["C", 0.8389, 0.007, 0.0137], ["C", 0.6684, 0.1716, 0.0144], ["C", 0.8348, 0.505, 0.0139], ["C", 0.0025, 0.8393, 0.0141], ["C", 0.0028, 0.3409, 0.0134], ["Si", 0.1669, 0.6674, 0.0556], ["Si", 0.3334, 0.0004, 0.056], ["Si", 0.1676, 0.1687, 0.0554], ["Si", 0.3337, 0.502, 0.055], ["Si", 0.5, 0.8336, 0.0556], ["Si", 0.5004, 0.3345, 0.0554], ["Si", 0.6672, 0.6682, 0.0552], ["Si", 0.8344, 0.0009, 0.0554], ["Si", 0.6668, 0.1673, 0.056], ["Si", 0.8334, 0.5007, 0.0556], ["Si", 0.0002, 0.8343, 0.0557], ["Si", 0.0006, 0.3347, 0.0554], ["C", 0.1667, 0.5, 0.0694], ["C", 0.3333, 0.8333, 0.0694], ["C", 0.1667, 1.0, 0.0694], ["C", 0.3333, 0.3333, 0.0694], ["C", 0.5, 0.6667, 0.0694], ["C", 0.5, 0.1667, 0.0694], ["C", 0.6667, 0.5, 0.0694], ["C", 0.8333, 0.8333, 0.0694], ["C", 0.6667, 1.0, 0.0694], ["C", 0.8333, 0.3333, 0.0694], ["C", 0.0, 0.6667, 0.0694], ["C", 0.0, 0.1667, 0.0694], ["Si", 0.1667, 0.5, 0.1112], ["Si", 0.3333, 0.8333, 0.1112], ["Si", 0.1667, 1.0, 0.1112], ["Si", 0.3333, 0.3333, 0.1112], ["Si", 0.5, 0.6667, 0.1112], ["Si", 0.5, 0.1667, 0.1112], ["Si", 0.6667, 0.5, 0.1112], ["Si", 0.8333, 0.8333, 0.1112], ["Si", 0.6667, 1.0, 0.1112], ["Si", 0.8333, 0.3333, 0.1112], ["Si", 0.0, 0.6667, 0.1112], ["Si", 0.0, 0.1667, 0.1112], ["C", 0.1667, 0.6667, 0.1251], ["C", 0.3333, 0.0, 0.1251], ["C", 0.1667, 0.1667, 0.1251], ["C", 0.3333, 0.5, 0.1251], ["C", 0.5, 0.8333, 0.1251], ["C", 0.5, 0.3333, 0.1251], ["C", 0.6667, 0.6667, 0.1251], ["C", 0.8333, 0.0, 0.1251], ["C", 0.6667, 0.1667, 0.1251], ["C", 0.8333, 0.5, 0.1251], ["C", 0.0, 0.8333, 0.1251], ["C", 0.0, 0.3333, 0.1251], ["Si", 0.1667, 0.6667, 0.1667], ["Si", 0.3333, 0.0, 0.1667], ["Si", 0.1667, 0.1667, 0.1667], ["Si", 0.3333, 0.5, 0.1667], ["Si", 0.5, 0.8333, 0.1667], ["Si", 0.5, 0.3333, 0.1667], ["Si", 0.6667, 0.6667, 0.1667], ["Si", 0.8333, 0.0, 0.1667], ["Si", 0.6667, 0.1667, 0.1667], ["Si", 0.8333, 0.5, 0.1667], ["Si", 0.0, 0.8333, 0.1667], ["Si", 0.0, 0.3333, 0.1667], ["C", 1.0, 0.5, 0.1805], ["C", 0.1667, 0.8333, 0.1805], ["C", 0.0, 0.0, 0.1805], ["C", 0.1667, 0.3333, 0.1805], ["C", 0.3333, 0.6667, 0.1805], ["C", 0.3333, 0.1667, 0.1805], ["C", 0.5, 0.5, 0.1805], ["C", 0.6667, 0.8333, 0.1805], ["C", 0.5, 1.0, 0.1805], ["C", 0.6667, 0.3333, 0.1805], ["C", 0.8333, 0.6667, 0.1805], ["C", 0.8333, 0.1667, 0.1805], ["Si", 1.0, 0.5, 0.2223], ["Si", 0.1667, 0.8333, 0.2223], ["Si", 0.0, 0.0, 0.2223], ["Si", 0.1667, 0.3333, 0.2223], ["Si", 0.3333, 0.6667, 0.2223], ["Si", 0.3333, 0.1667, 0.2223], ["Si", 0.5, 0.5, 0.2223], ["Si", 0.6667, 0.8333, 0.2223], ["Si", 0.5, 1.0, 0.2223], ["Si", 0.6667, 0.3333, 0.2223], ["Si", 0.8333, 0.6667, 0.2223], ["Si", 0.8333, 0.1667, 0.2223], ["C", 0.1667, 0.6667, 0.2362], ["C", 0.3333, 0.0, 0.2362], ["C", 0.1667, 0.1667, 0.2362], ["C", 0.3333, 0.5, 0.2362], ["C", 0.5, 0.8333, 0.2362], ["C", 0.5, 0.3333, 0.2362], ["C", 0.6667, 0.6667, 0.2362], ["C", 0.8333, 0.0, 0.2362], ["C", 0.6667, 0.1667, 0.2362], ["C", 0.8333, 0.5, 0.2362], ["C", 0.0, 0.8333, 0.2362], ["C", 0.0, 0.3333, 0.2362], ["H", 0.1667, 0.6667, 0.2598], ["H", 0.3333, 0.0, 0.2598], ["H", 0.1667, 0.1667, 0.2598], ["H", 0.3333, 0.5, 0.2598], ["H", 0.5, 0.8333, 0.2598], ["H", 0.5, 0.3333, 0.2598], ["H", 0.6667, 0.6667, 0.2598], ["H", 0.8333, 0.0, 0.2598], ["H", 0.6667, 0.1667, 0.2598], ["H", 0.8333, 0.5, 0.2598], ["H", 0.0, 0.8333, 0.2598], ["H", 0.0, 0.3333, 0.2598], ["O", 0.1668, 0.7161, 0.9138], ["Al", 0.3442, 0.8546, 0.9373], ["Lu", 0.1913, 0.5277, 0.9296], ["O", 0.177, 0.0143, 0.6993], ["Lu", 0.6472, 0.5146, 0.9327], ["O", 0.6572, 0.665, 0.8996], ["O", 0.5047, 0.515, 0.9641], ["Al", 0.6711, 0.2705, 0.8356], ["O", 0.658, 0.8284, 0.6413], ["O", 0.7662, 0.5177, 0.6879], ["O", 0.2325, 0.1485, 0.8048], ["O", 0.9873, 0.3514, 0.9169], ["Al", 0.3654, 0.7456, 0.79], ["O", 0.0195, 0.8403, 0.9189], ["Lu", 0.0723, 0.9585, 0.8315], ["O", 0.2006, 0.6672, 0.7697], ["O", 0.6521, 0.8608, 0.8698], ["Al", 0.5467, 0.6035, 0.7967], ["Lu", 0.3065, 0.479, 0.8516], ["O", 0.9952, 0.5464, 0.6376], ["O", 0.5067, 0.7141, 0.774], ["O", 0.0324, 0.0185, 0.9641], ["Al", 0.1112, 0.166, 0.7824], ["Lu", 0.3633, 0.1678, 0.8827], ["O", 0.9464, 0.3772, 0.7324], ["O", 0.1658, 0.1302, 0.9129], ["Lu", 0.1243, 0.1299, 0.6694], ["Al", 0.0992, 0.8076, 0.8869], ["O", 0.6691, 0.354, 0.642], ["O", 0.0904, 0.5106, 0.6819], ["O", 0.3729, 0.1053, 0.7528], ["Al", 0.8339, 0.3503, 0.9349], ["O", 0.2354, 0.7928, 0.6935], ["O", 0.5502, 0.1654, 0.864], ["O", 0.3811, 0.3187, 0.849], ["O", 0.5381, 0.2236, 0.8059], ["Lu", 0.1381, 0.6131, 0.7244], ["O", 0.9377, 0.7663, 0.8631], ["O", 0.9455, 0.0707, 0.8032], ["O", 0.2883, 0.6182, 0.8193], ["O", 0.182, 0.8346, 0.6403], ["Al", 0.8029, 0.6097, 0.7215], ["O", 0.6695, 0.1732, 0.9232], ["O", 0.967, 0.0516, 0.8597], ["O", 0.7163, 0.4542, 0.7474], ["O", 0.0939, 0.3363, 0.8325], ["O", 0.8503, 0.084, 0.7413], ["Al", 0.5308, 0.7363, 0.896], ["Al", 0.4904, 0.0902, 0.778], ["O", 0.4877, 0.2469, 0.6916], ["Al", 0.9383, 0.1652, 0.8357], ["O", 0.3432, 0.0123, 0.9224], ["O", 0.8075, 0.0312, 0.9158], ["Al", 0.0158, 0.2506, 0.7328], ["Lu", 0.8582, 0.3761, 0.6718], ["Lu", 0.661, 0.0621, 0.8805], ["O", 0.5075, 0.3076, 0.916], ["O", 0.9776, 0.6867, 0.7378], ["Lu", 0.709, 0.6151, 0.8522], ["Lu", 0.6653, 0.9967, 0.6657], ["O", 0.3407, 0.155, 0.9645], ["Al", 0.4113, 0.2868, 0.8118], ["Al", 0.8002, 0.3471, 0.7553], ["O", 0.85, 0.5169, 0.9201], ["Lu", 0.282, 0.4757, 0.6781], ["O", 0.7322, 0.1798, 0.6954], ["Al", 0.6949, 0.076, 0.727], ["Al", 0.177, 0.0123, 0.9403], ["O", 0.8301, 0.1747, 0.9646], ["Al", 0.1625, 0.6772, 0.6602], ["Lu", 0.5334, 0.6958, 0.7263], ["O", 0.1694, 0.3235, 0.6415], ["O", 0.4995, 0.004, 0.6417], ["Lu", 0.8487, 0.9035, 0.7683], ["O", 0.5174, 0.5952, 0.8346], ["O", 0.4384, 0.927, 0.7927], ["O", 0.0625, 0.0505, 0.7519], ["O", 0.9727, 0.9865, 0.6406], ["O", 0.6715, 0.8678, 0.964], ["O", 0.0023, 0.5206, 0.9631], ["Al", 0.5052, 0.1762, 0.9407], ["O", 0.5068, 0.8724, 0.9169], ["O", 0.7442, 0.4588, 0.8355], ["Lu", 0.1579, 0.9281, 0.7418], ["O", 0.7388, 0.6962, 0.8004], ["O", 0.7533, 0.7345, 0.7348], ["O", 0.5035, 0.0087, 0.9643], ["O", 0.8454, 0.6713, 0.9642], ["O", 0.8321, 0.1852, 0.6413], ["O", 0.167, 0.8418, 0.9637], ["Lu", 0.3464, 0.0173, 0.6745], ["Lu", 0.878, 0.6198, 0.7858], ["O", 0.7857, 0.188, 0.8412], ["O", 0.4607, 0.4216, 0.7835], ["O", 0.4959, 0.4827, 0.6442], ["O", 0.8877, 0.4229, 0.7886], ["O", 0.6678, 0.3308, 0.9639], ["O", 0.1244, 0.3194, 0.7659], ["O", 0.3254, 0.7007, 0.9621], ["O", 0.5891, 0.9053, 0.7105], ["O", 0.1208, 0.274, 0.7016], ["O", 0.1688, 0.3586, 0.9629], ["Al", 0.9887, 0.6747, 0.9408], ["O", 0.0221, 0.8436, 0.7898], ["Lu", 0.8606, 0.8928, 0.8928], ["Lu", 0.1014, 0.4638, 0.7949], ["Lu", 0.4808, 0.3239, 0.7342], ["O", 0.3526, 0.5817, 0.8945], ["O", 0.5012, 0.4934, 0.703], ["O", 0.3048, 0.1445, 0.6416], ["Lu", 0.0185, 0.1805, 0.9341], ["Al", 0.5798, 0.4188, 0.6719], ["O", 0.2146, 0.9497, 0.8639], ["Al", 0.6719, 0.0112, 0.9431], ["O", 0.317, 0.5867, 0.7182], ["O", 0.6523, 0.1658, 0.7553], ["O", 0.3058, 0.653, 0.6424]]}, "structure_after_r2scan": {"lattice_angstrom": [[9.228, 5.328, 0.0], [-9.228, 5.328, 0.0], [0.0, 0.0, 45.304]], "sites_fractional": [["Si", 0.0002, 0.5065, 0.6031], ["Si", 0.1698, 0.8311, 0.6047], ["Si", 0.9897, 0.9947, 0.6052], ["Si", 0.1646, 0.3291, 0.6054], ["Si", 0.3289, 0.6615, 0.606], ["Si", 0.3254, 0.1599, 0.6052], ["Si", 0.4963, 0.4907, 0.6079], ["Si", 0.6632, 0.8293, 0.6055], ["Si", 0.5, 0.9978, 0.605], ["Si", 0.6612, 0.3307, 0.6055], ["Si", 0.832, 0.6637, 0.5975], ["Si", 0.8329, 0.1689, 0.6046], ["C", 0.1681, 0.6668, 0.5897], ["C", 0.3333, 0.9985, 0.591], ["C", 0.1604, 0.161, 0.5909], ["C", 0.3341, 0.4974, 0.5925], ["C", 0.4963, 0.8289, 0.5916], ["C", 0.4946, 0.328, 0.5918], ["C", 0.6627, 0.661, 0.5921], ["C", 0.8278, 0.9982, 0.5907], ["C", 0.6648, 0.1666, 0.5912], ["C", 0.8281, 0.4955, 0.5898], ["C", 0.0001, 0.8314, 0.5914], ["C", 0.0004, 0.3361, 0.5915], ["Si", 0.168, 0.6669, 0.5489], ["Si", 0.3339, 0.9998, 0.5495], ["Si", 0.1654, 0.1659, 0.5496], ["Si", 0.3337, 0.4993, 0.5502], ["Si", 0.499, 0.8327, 0.5499], ["Si", 0.4984, 0.3319, 0.5499], ["Si", 0.665, 0.6652, 0.5491], ["Si", 0.8322, 0.0003, 0.5495], ["Si", 0.6658, 0.1664, 0.5496], ["Si", 0.832, 0.4985, 0.5482], ["Si", 0.0008, 0.8336, 0.5488], ["Si", 0.0006, 0.3339, 0.5496], ["C", 0.1667, 0.5, 0.5355], ["C", 0.3333, 0.8333, 0.5355], ["C", 0.1667, 1.0, 0.5355], ["C", 0.3333, 0.3333, 0.5355], ["C", 0.5, 0.6667, 0.5355], ["C", 0.5, 0.1667, 0.5355], ["C", 0.6667, 0.5, 0.5355], ["C", 0.8333, 0.8333, 0.5355], ["C", 0.6667, 1.0, 0.5355], ["C", 0.8333, 0.3333, 0.5355], ["C", 0.0, 0.6667, 0.5355], ["C", 0.0, 0.1667, 0.5355], ["Si", 0.1667, 0.5, 0.4937], ["Si", 0.3333, 0.8333, 0.4937], ["Si", 0.1667, 1.0, 0.4937], ["Si", 0.3333, 0.3333, 0.4937], ["Si", 0.5, 0.6667, 0.4937], ["Si", 0.5, 0.1667, 0.4937], ["Si", 0.6667, 0.5, 0.4937], ["Si", 0.8333, 0.8333, 0.4937], ["Si", 0.6667, 1.0, 0.4937], ["Si", 0.8333, 0.3333, 0.4937], ["Si", 0.0, 0.6667, 0.4937], ["Si", 0.0, 0.1667, 0.4937], ["C", 0.1667, 0.6667, 0.4798], ["C", 0.3333, 0.0, 0.4798], ["C", 0.1667, 0.1667, 0.4798], ["C", 0.3333, 0.5, 0.4798], ["C", 0.5, 0.8333, 0.4798], ["C", 0.5, 0.3333, 0.4798], ["C", 0.6667, 0.6667, 0.4798], ["C", 0.8333, 0.0, 0.4798], ["C", 0.6667, 0.1667, 0.4798], ["C", 0.8333, 0.5, 0.4798], ["C", 0.0, 0.8333, 0.4798], ["C", 0.0, 0.3333, 0.4798], ["Si", 0.1667, 0.6667, 0.4382], ["Si", 0.3333, 0.0, 0.4382], ["Si", 0.1667, 0.1667, 0.4382], ["Si", 0.3333, 0.5, 0.4382], ["Si", 0.5, 0.8333, 0.4382], ["Si", 0.5, 0.3333, 0.4382], ["Si", 0.6667, 0.6667, 0.4382], ["Si", 0.8333, 0.0, 0.4382], ["Si", 0.6667, 0.1667, 0.4382], ["Si", 0.8333, 0.5, 0.4382], ["Si", 0.0, 0.8333, 0.4382], ["Si", 0.0, 0.3333, 0.4382], ["C", 1.0, 0.5, 0.4244], ["C", 0.1667, 0.8333, 0.4244], ["C", 0.0, 0.0, 0.4244], ["C", 0.1667, 0.3333, 0.4244], ["C", 0.3333, 0.6667, 0.4244], ["C", 0.3333, 0.1667, 0.4244], ["C", 0.5, 0.5, 0.4244], ["C", 0.6667, 0.8333, 0.4244], ["C", 0.5, 1.0, 0.4244], ["C", 0.6667, 0.3333, 0.4244], ["C", 0.8333, 0.6667, 0.4244], ["C", 0.8333, 0.1667, 0.4244], ["Si", 1.0, 0.5, 0.3826], ["Si", 0.1667, 0.8333, 0.3826], ["Si", 0.0, 0.0, 0.3826], ["Si", 0.1667, 0.3333, 0.3826], ["Si", 0.3333, 0.6667, 0.3826], ["Si", 0.3333, 0.1667, 0.3826], ["Si", 0.5, 0.5, 0.3826], ["Si", 0.6667, 0.8333, 0.3826], ["Si", 0.5, 1.0, 0.3826], ["Si", 0.6667, 0.3333, 0.3826], ["Si", 0.8333, 0.6667, 0.3826], ["Si", 0.8333, 0.1667, 0.3826], ["C", 0.1667, 0.6667, 0.3687], ["C", 0.3333, 0.0, 0.3687], ["C", 0.1667, 0.1667, 0.3687], ["C", 0.3333, 0.5, 0.3687], ["C", 0.5, 0.8333, 0.3687], ["C", 0.5, 0.3333, 0.3687], ["C", 0.6667, 0.6667, 0.3687], ["C", 0.8333, 0.0, 0.3687], ["C", 0.6667, 0.1667, 0.3687], ["C", 0.8333, 0.5, 0.3687], ["C", 0.0, 0.8333, 0.3687], ["C", 0.0, 0.3333, 0.3687], ["H", 0.1667, 0.6667, 0.3451], ["H", 0.3333, 0.0, 0.3451], ["H", 0.1667, 0.1667, 0.3451], ["H", 0.3333, 0.5, 0.3451], ["H", 0.5, 0.8333, 0.3451], ["H", 0.5, 0.3333, 0.3451], ["H", 0.6667, 0.6667, 0.3451], ["H", 0.8333, 0.0, 0.3451], ["H", 0.6667, 0.1667, 0.3451], ["H", 0.8333, 0.5, 0.3451], ["H", 0.0, 0.8333, 0.3451], ["H", 0.0, 0.3333, 0.3451], ["Si", 0.0015, 0.5027, 0.0004], ["Si", 0.1677, 0.8344, 0.0012], ["Si", 0.0063, 0.0023, 0.0001], ["Si", 0.1705, 0.3384, 0.9993], ["Si", 0.3346, 0.6728, 0.9993], ["Si", 0.3364, 0.1671, 0.0003], ["Si", 0.5009, 0.5038, 0.9992], ["Si", 0.6697, 0.838, 0.9994], ["Si", 0.5013, 1.0, 0.0018], ["Si", 0.6673, 0.3327, 0.0008], ["Si", 0.8345, 0.6676, 0.0002], ["Si", 0.8359, 0.169, 0.0008], ["C", 0.1674, 0.6683, 0.0141], ["C", 0.3346, 1.0, 0.0146], ["C", 0.1711, 0.1712, 0.0135], ["C", 0.3347, 0.5052, 0.013], ["C", 0.5013, 0.8343, 0.0141], ["C", 0.5015, 0.3353, 0.0135], ["C", 0.669, 0.6701, 0.0132], ["C", 0.8386, 0.0031, 0.0136], ["C", 0.668, 0.1669, 0.0144], ["C", 0.8338, 0.4999, 0.014], ["C", 0.0014, 0.8343, 0.0141], ["C", 0.0022, 0.3362, 0.0135], ["Si", 0.1667, 0.6667, 0.0557], ["Si", 0.3334, 0.9997, 0.0559], ["Si", 0.1676, 0.1678, 0.0553], ["Si", 0.3335, 0.5011, 0.055], ["Si", 0.4998, 0.8328, 0.0556], ["Si", 0.5001, 0.3337, 0.0553], ["Si", 0.6671, 0.6674, 0.0551], ["Si", 0.8345, 0.0004, 0.0553], ["Si", 0.6668, 0.1666, 0.0559], ["Si", 0.8331, 0.4997, 0.0556], ["Si", 0.9999, 0.8334, 0.0556], ["Si", 0.0004, 0.3338, 0.0554], ["C", 0.1667, 0.5, 0.0694], ["C", 0.3333, 0.8333, 0.0694], ["C", 0.1667, 1.0, 0.0694], ["C", 0.3333, 0.3333, 0.0694], ["C", 0.5, 0.6667, 0.0694], ["C", 0.5, 0.1667, 0.0694], ["C", 0.6667, 0.5, 0.0694], ["C", 0.8333, 0.8333, 0.0694], ["C", 0.6667, 1.0, 0.0694], ["C", 0.8333, 0.3333, 0.0694], ["C", 0.0, 0.6667, 0.0694], ["C", 0.0, 0.1667, 0.0694], ["Si", 0.1667, 0.5, 0.1112], ["Si", 0.3333, 0.8333, 0.1112], ["Si", 0.1667, 1.0, 0.1112], ["Si", 0.3333, 0.3333, 0.1112], ["Si", 0.5, 0.6667, 0.1112], ["Si", 0.5, 0.1667, 0.1112], ["Si", 0.6667, 0.5, 0.1112], ["Si", 0.8333, 0.8333, 0.1112], ["Si", 0.6667, 1.0, 0.1112], ["Si", 0.8333, 0.3333, 0.1112], ["Si", 0.0, 0.6667, 0.1112], ["Si", 0.0, 0.1667, 0.1112], ["C", 0.1667, 0.6667, 0.1251], ["C", 0.3333, 0.0, 0.1251], ["C", 0.1667, 0.1667, 0.1251], ["C", 0.3333, 0.5, 0.1251], ["C", 0.5, 0.8333, 0.1251], ["C", 0.5, 0.3333, 0.1251], ["C", 0.6667, 0.6667, 0.1251], ["C", 0.8333, 0.0, 0.1251], ["C", 0.6667, 0.1667, 0.1251], ["C", 0.8333, 0.5, 0.1251], ["C", 0.0, 0.8333, 0.1251], ["C", 0.0, 0.3333, 0.1251], ["Si", 0.1667, 0.6667, 0.1667], ["Si", 0.3333, 0.0, 0.1667], ["Si", 0.1667, 0.1667, 0.1667], ["Si", 0.3333, 0.5, 0.1667], ["Si", 0.5, 0.8333, 0.1667], ["Si", 0.5, 0.3333, 0.1667], ["Si", 0.6667, 0.6667, 0.1667], ["Si", 0.8333, 0.0, 0.1667], ["Si", 0.6667, 0.1667, 0.1667], ["Si", 0.8333, 0.5, 0.1667], ["Si", 0.0, 0.8333, 0.1667], ["Si", 0.0, 0.3333, 0.1667], ["C", 1.0, 0.5, 0.1805], ["C", 0.1667, 0.8333, 0.1805], ["C", 0.0, 0.0, 0.1805], ["C", 0.1667, 0.3333, 0.1805], ["C", 0.3333, 0.6667, 0.1805], ["C", 0.3333, 0.1667, 0.1805], ["C", 0.5, 0.5, 0.1805], ["C", 0.6667, 0.8333, 0.1805], ["C", 0.5, 1.0, 0.1805], ["C", 0.6667, 0.3333, 0.1805], ["C", 0.8333, 0.6667, 0.1805], ["C", 0.8333, 0.1667, 0.1805], ["Si", 1.0, 0.5, 0.2223], ["Si", 0.1667, 0.8333, 0.2223], ["Si", 0.0, 0.0, 0.2223], ["Si", 0.1667, 0.3333, 0.2223], ["Si", 0.3333, 0.6667, 0.2223], ["Si", 0.3333, 0.1667, 0.2223], ["Si", 0.5, 0.5, 0.2223], ["Si", 0.6667, 0.8333, 0.2223], ["Si", 0.5, 1.0, 0.2223], ["Si", 0.6667, 0.3333, 0.2223], ["Si", 0.8333, 0.6667, 0.2223], ["Si", 0.8333, 0.1667, 0.2223], ["C", 0.1667, 0.6667, 0.2362], ["C", 0.3333, 0.0, 0.2362], ["C", 0.1667, 0.1667, 0.2362], ["C", 0.3333, 0.5, 0.2362], ["C", 0.5, 0.8333, 0.2362], ["C", 0.5, 0.3333, 0.2362], ["C", 0.6667, 0.6667, 0.2362], ["C", 0.8333, 0.0, 0.2362], ["C", 0.6667, 0.1667, 0.2362], ["C", 0.8333, 0.5, 0.2362], ["C", 0.0, 0.8333, 0.2362], ["C", 0.0, 0.3333, 0.2362], ["H", 0.1667, 0.6667, 0.2598], ["H", 0.3333, 0.0, 0.2598], ["H", 0.1667, 0.1667, 0.2598], ["H", 0.3333, 0.5, 0.2598], ["H", 0.5, 0.8333, 0.2598], ["H", 0.5, 0.3333, 0.2598], ["H", 0.6667, 0.6667, 0.2598], ["H", 0.8333, 0.0, 0.2598], ["H", 0.6667, 0.1667, 0.2598], ["H", 0.8333, 0.5, 0.2598], ["H", 0.0, 0.8333, 0.2598], ["H", 0.0, 0.3333, 0.2598], ["O", 0.1641, 0.6994, 0.9151], ["Al", 0.3438, 0.8411, 0.9379], ["Lu", 0.1924, 0.5149, 0.9305], ["O", 0.1893, 0.0181, 0.6972], ["Lu", 0.6448, 0.4964, 0.9343], ["O", 0.6509, 0.6433, 0.9007], ["O", 0.5015, 0.5062, 0.9639], ["Al", 0.6817, 0.2445, 0.8342], ["O", 0.6573, 0.8192, 0.6407], ["O", 0.7667, 0.4986, 0.689], ["O", 0.2427, 0.1095, 0.8066], ["O", 0.9897, 0.34, 0.9168], ["Al", 0.3658, 0.7134, 0.7903], ["O", 0.0178, 0.8247, 0.9197], ["Lu", 0.0702, 0.9241, 0.8329], ["O", 0.2055, 0.6319, 0.7693], ["O", 0.6476, 0.8384, 0.8705], ["Al", 0.5413, 0.5694, 0.7971], ["Lu", 0.3044, 0.451, 0.8519], ["O", 0.9952, 0.5426, 0.6377], ["O", 0.4979, 0.673, 0.7735], ["O", 0.0316, 0.0091, 0.9641], ["Al", 0.1253, 0.1254, 0.7825], ["Lu", 0.3657, 0.1442, 0.8826], ["O", 0.9775, 0.3608, 0.7394], ["O", 0.1659, 0.1145, 0.9125], ["Lu", 0.1252, 0.1249, 0.668], ["Al", 0.0918, 0.7819, 0.8884], ["O", 0.6705, 0.3488, 0.6414], ["O", 0.0864, 0.4976, 0.6818], ["O", 0.3942, 0.081, 0.75], ["Al", 0.8345, 0.3345, 0.9347], ["O", 0.2369, 0.7884, 0.6942], ["O", 0.5551, 0.1472, 0.8628], ["O", 0.3949, 0.2997, 0.8487], ["O", 0.5506, 0.1962, 0.8044], ["Lu", 0.1435, 0.59, 0.7245], ["O", 0.9295, 0.7346, 0.8649], ["O", 0.9561, 0.0389, 0.8027], ["O", 0.2851, 0.5838, 0.819], ["O", 0.184, 0.8283, 0.6405], ["Al", 0.8163, 0.5855, 0.7234], ["O", 0.6681, 0.1588, 0.9229], ["O", 0.962, 0.019, 0.8596], ["O", 0.7339, 0.4264, 0.7488], ["O", 0.0983, 0.3024, 0.8315], ["O", 0.8819, 0.0602, 0.74], ["Al", 0.5254, 0.7163, 0.8967], ["Al", 0.5047, 0.0613, 0.7766], ["O", 0.5021, 0.2306, 0.6907], ["Al", 0.9409, 0.1331, 0.8347], ["O", 0.3434, 0.9982, 0.9227], ["O", 0.8085, 0.0173, 0.916], ["Al", 0.0391, 0.2319, 0.7333], ["Lu", 0.8579, 0.3637, 0.6703], ["Lu", 0.6613, 0.041, 0.8807], ["O", 0.5067, 0.2918, 0.9155], ["O", 0.9963, 0.6747, 0.7346], ["Lu", 0.6959, 0.5792, 0.8552], ["Lu", 0.6751, 0.9886, 0.6657], ["O", 0.34, 0.1454, 0.9644], ["Al", 0.4193, 0.2534, 0.8122], ["Al", 0.8138, 0.3169, 0.7575], ["O", 0.8485, 0.5015, 0.9204], ["Lu", 0.3002, 0.4709, 0.6762], ["O", 0.7686, 0.1726, 0.6973], ["Al", 0.7265, 0.0558, 0.7273], ["Al", 0.1763, 0.9984, 0.9407], ["O", 0.8303, 0.1699, 0.9642], ["Al", 0.1623, 0.6686, 0.6609], ["Lu", 0.5442, 0.6779, 0.7266], ["O", 0.1677, 0.318, 0.641], ["O", 0.5079, 0.999, 0.6415], ["Lu", 0.8663, 0.8569, 0.7703], ["O", 0.5158, 0.5718, 0.8351], ["O", 0.4462, 0.8963, 0.7912], ["O", 0.0786, 0.9973, 0.7549], ["O", 0.9687, 0.9783, 0.6403], ["O", 0.671, 0.8602, 0.9643], ["O", 0.0028, 0.5115, 0.9635], ["Al", 0.5039, 0.1626, 0.9412], ["O", 0.5042, 0.8553, 0.9172], ["O", 0.7473, 0.4348, 0.8353], ["Lu", 0.1817, 0.9027, 0.7343], ["O", 0.7302, 0.6597, 0.8006], ["O", 0.7533, 0.6991, 0.7357], ["O", 0.5039, 0.0002, 0.9644], ["O", 0.8424, 0.6591, 0.9642], ["O", 0.8313, 0.1785, 0.6405], ["O", 0.1665, 0.8332, 0.9641], ["Lu", 0.3523, 0.0117, 0.6722], ["Lu", 0.8601, 0.5642, 0.7948], ["O", 0.7898, 0.1582, 0.8411], ["O", 0.4671, 0.3882, 0.7841], ["O", 0.4972, 0.4764, 0.6444], ["O", 0.886, 0.3749, 0.7928], ["O", 0.6633, 0.319, 0.964], ["O", 0.1523, 0.2827, 0.7655], ["O", 0.3245, 0.6907, 0.9627], ["O", 0.6133, 0.8907, 0.71], ["O", 0.1425, 0.273, 0.7014], ["O", 0.1666, 0.3462, 0.9631], ["Al", 0.9866, 0.6593, 0.9418], ["O", 0.0061, 0.7855, 0.7963], ["Lu", 0.8554, 0.87, 0.8936], ["Lu", 0.1072, 0.4245, 0.7922], ["Lu", 0.4925, 0.3025, 0.7343], ["O", 0.349, 0.5617, 0.8946], ["O", 0.4978, 0.4682, 0.7027], ["O", 0.3078, 0.1428, 0.6411], ["Lu", 0.0209, 0.1675, 0.9338], ["Al", 0.5827, 0.4064, 0.6722], ["O", 0.2129, 0.9214, 0.8657], ["Al", 0.6723, 0.0014, 0.9433], ["O", 0.3367, 0.5985, 0.7128], ["O", 0.6738, 0.1334, 0.7562], ["O", 0.3049, 0.6466, 0.6423]]}, "definitions": "The barrier for holes is the channel's valence edge less the insulator's, and that for electrons is the insulator's conduction edge less the channel's. By our own rule, the glass's valence edge passes over one filled level for every 20 anions, which in oxides usually puts it 0.2 to 0.7 eV under the highest, and with nitrogen can put it further. Its conduction edge passes over up to as many empty levels that are spread over fewer than ten atoms.", "run_times": ["r²SCAN and HSE06 on the channel's crystal (8 atoms): 8 s on 16 vCPUs (Intel Xeon).", "melt, quench and vibrations of the glass with PET-MAD, 6 runs (110 atoms): 2,992 to 3,443 s each on 4 vCPUs (AMD EPYC).", "r²SCAN relaxation of the glass in the DFT code, 6 runs (110 atoms): 153 to 963 s each on 16 vCPUs (AMD EPYC, Intel Xeon).", "levels of the glass in the DFT code, once with HSE06 and twice with dielectric-dependent PBE0, 6 runs (110 atoms): 305 to 1,086 s each on 16 vCPUs (AMD EPYC, Intel Xeon).", "melt and quench of the insulator on the channel with PET-MAD, 10 runs (285 atoms): 688 to 1,460 s each on 16 vCPUs (AMD EPYC, Intel Xeon).", "r²SCAN relaxation of the stack in the DFT code, 10 runs (381 atoms): 177 to 743 s each on 16 vCPUs (AMD EPYC, Intel Xeon)."]}